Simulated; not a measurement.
{"formula": "MgMn2Si4O12", "space_group": "C2", "property": "electronic permittivity and Born charges", "method": {"name": "HSE06 perturbation theory, with the ions held, on the structure from r²SCAN+U (U = 1.7 eV on Mn), in its magnetic order", "program": "dft", "known_error": "In our tests of HSE06 on 15 magnetic insulators, beside four in which it gave no value or didn't finish, the electronic permittivity was typically 6% from the measured one, and no crystal's mean error was much over 10%, except in two compounds of Eu, whose values were 20 and 51% too high."}, "notes": ["The indices and the reflectance, at normal incidence, hold well below the gap and above the vibrations, and the polarisability is by Clausius and Mossotti's relation. A single permittivity is a mean over directions, and the single index and the reflectance follow from the mean electronic permittivity. The principal indices are listed lowest first, and the birefringence is their spread.", "Tensors have x along a and y in the plane of a and b, and a Born tensor is that of the atom at its site's listed position, with a row for each direction of the field. An element's sites are numbered in the structure's order.", "The structure's stability wasn't tested in HSE06.", "The remaining notes are on the crystal's structure and ground state.", "In our tests on oxides, the gap in r²SCAN with a U missed measured ones by 0.5 eV on average, and was about as often too wide as too narrow.", "r²SCAN+U can choose the wrong magnetic order, or give one to a crystal that really has none."], "caution": "Some of these results are doubtful; see the notes after them.", "structure": {"cell": {"a": 9.511, "b": 8.487, "c": 5.39, "beta": 108.12}, "sites": [["Mg", "2a", 0, -0.0006, 0], ["Mn", "2a", 0, 0.3727, 0], ["Mn", "2b", 0, 0.1908, 0.5], ["Si", "4c", 0.1986, 0.6876, 0.9718], ["Si", "4c", 0.2007, 0.8644, 0.4788], ["O", "4c", 0.1197, 0.1887, 0.9275], ["O", "4c", 0.1215, 0.0347, 0.4082], ["O", "4c", 0.1213, 0.3521, 0.4207], ["O", "4c", 0.1379, 0.7788, 0.6935], ["O", "4c", 0.1392, 0.7923, 0.1771], ["O", "4c", 0.1436, 0.5108, 0.9632]], "relaxed_in": "r²SCAN+U (U = 1.7 eV on Mn)", "starting_structure": "a calculated one from the Materials Project"}, "values": {"electronic_permittivity": 3.2, "refractive_index": 1.79, "principal_refractive_indices": [1.709, 1.824, 1.835], "birefringence": 0.125, "reflectance_below_the_gap": 0.08, "electronic_polarisability_Å3_per_formula_unit": 20.9, "electronic_permittivity_tensor": [[3.35, 0, -0.09], [0, 3.33, 0], [-0.09, 0, 2.94]], "born_charges_e": [{"site": "Mg", "mean": 2.22, "tensor": [[2.03, 0, 0.01], [0, 2.34, 0], [0.13, 0, 2.29]]}, {"site": "Mn1", "mean": 3.33, "tensor": [[3.56, 0, -0.24], [0, 3.65, 0], [0, 0, 2.8]]}, {"site": "Mn2", "mean": 3.29, "tensor": [[3.59, 0, -0.48], [0, 3.48, 0], [-0.45, 0, 2.79]]}, {"site": "Si1", "mean": 3.6, "tensor": [[3.6, 0.8, -0.08], [0.42, 3.88, 0.12], [-0.08, -0.02, 3.32]]}, {"site": "Si2", "mean": 3.61, "tensor": [[3.8, -0.62, 0.28], [-0.73, 3.38, -0.46], [-0.11, -0.17, 3.65]]}, {"site": "O1", "mean": -1.98, "tensor": [[-2.34, 0.45, -0.23], [0.54, -1.81, -0.1], [-0.16, -0.12, -1.79]]}, {"site": "O2", "mean": -1.96, "tensor": [[-1.83, 1.05, -0.03], [0.99, -2.54, 0.12], [0.07, -0.07, -1.5]]}, {"site": "O3", "mean": -1.92, "tensor": [[-2.5, -0.73, -0.22], [-0.86, -1.47, 0.13], [-0.11, 0.19, -1.79]]}, {"site": "O4", "mean": -1.85, "tensor": [[-1.62, -0.2, 0.35], [-0.11, -1.61, 0.69], [0.32, 0.75, -2.33]]}, {"site": "O5", "mean": -1.93, "tensor": [[-1.63, 0.38, 0.19], [0.38, -1.8, -0.62], [0.2, -0.59, -2.36]]}, {"site": "O6", "mean": -1.98, "tensor": [[-2.06, -1.35, 0.09], [-1.07, -2.76, 0.06], [0.02, 0, -1.12]]}]}, "ground_state": {"method": "r²SCAN+U", "program": "dft", "energy_above_hull_meV_per_atom": 59, "magnetic_order": "ferrimagnetic"}, "notes_on_the_results": {"notes": ["Where the gap without exact exchange is narrow or closed, as it is here, HSE06's electronic permittivity can be far off.", "The remaining notes are on the crystal's structure and ground state.", "Learned potentials relaxed some other structures of this formula and put them higher, and DFT didn't calculate them, so one may still be lower.", "In rougher runs, whose k-points may differ, another magnetic order lies only 2.3 meV per Mn above the one that is given, and has a gap in r²SCAN+U that is about 0.5 eV wider."]}, "run_times": {"this_property": ["HSE06 single point (19 atoms, 30 k-points, spin-polarised): 4.0 min on 16 vCPUs (Intel Xeon).", "HSE06 DFPT permittivity and Born charges with their ground state (19 atoms, 30 k-points, further k-points of its own for the field's response, spin-polarised): 5.6 min on 32 vCPUs (Intel Xeon).", "Together these used 4.1 vCPU-hours."]}}